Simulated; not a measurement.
{"formula": "Al(HPO4)(H2PO4)·H2O", "space_group": "P2_1/c", "property": "band gap", "method": {"name": "HSE06, without phonons or spin–orbit coupling, but for the values that name the coupling", "program": "dft"}, "notes": ["HSE06's band edges were sought on its k-mesh, at points where the ground state's bands lie at or near their edges, and where its own levels pointed to a narrower gap. So a place that symmetry doesn't fix is usually taken from those bands, and is only rough.", "Coordinates of k are in the reciprocal axes of the conventional cell."], "structure": {"cell": {"a": 7.753, "b": 9.117, "c": 9.281, "beta": 111.02}, "sites": [["Al", "4e", 0.1299, 0.2167, 0.435], ["H", "4e", 0.1187, 0.0902, 0.1365], ["H", "4e", 0.2326, 0.6144, 0.2389], ["H", "4e", 0.2585, 0.0371, 0.0632], ["H", "4e", 0.373, 0.7023, 0.5787], ["H", "4e", 0.442, 0.6445, 0.9283], ["P", "4e", 0.1331, 0.6193, 0.8667], ["P", "4e", 0.3785, 0.1023, 0.7668], ["O", "4e", 0.0306, 0.6518, 0.9732], ["O", "4e", 0.0818, 0.7184, 0.7265], ["O", "4e", 0.117, 0.0422, 0.3203], ["O", "4e", 0.1537, 0.103, 0.0454], ["O", "4e", 0.2844, 0.2016, 0.8439], ["O", "4e", 0.3498, 0.5641, 0.2932], ["O", "4e", 0.3425, 0.6564, 0.9702], ["O", "4e", 0.3395, 0.1378, 0.5982], ["O", "4e", 0.4065, 0.6134, 0.6463]], "relaxed_in": "r²SCAN+rVV10", "starting_structure": "a calculated one from the Materials Project"}, "values": {"band_gap_eV": 7.74, "gap_type": "indirect", "valence_top_at": "near k = (0, 0.25, 0)", "conduction_bottom_at": "Γ", "least_direct_gap_eV": 7.78, "least_direct_gap_at": "Γ", "band_gap_with_spin_orbit_eV": 7.74}, "ground_state": {"method": "r²SCAN+rVV10", "program": "dft", "energy_above_hull_meV_per_atom": 0, "band_gap_eV": 6.41, "magnetic_order": "none"}, "notes_on_the_results": {"notes": ["At their nearest, the two edges' k-points lie 0.17 Å⁻¹ apart.", "Spin–orbit coupling doesn't change the gap in r²SCAN on this structure, and so is taken not to change HSE06's."], "on_the_method": {"known_error": "In our tests on 19 crystals other than halides to which it gave over 6 eV, HSE06 missed the measured gap, mostly an edge of absorption, by 0.65 eV on average, and was usually too narrow."}}, "run_times": {"this_property": ["HSE06 single point with band energies (68 atoms, 12 k-points, bands at 7 k-points): 41 s on 16 vCPUs (AMD EPYC).", "r²SCAN single point, 2 runs (68 atoms): 10 s (20 k-points) and 21 s (72 k-points) on 16 vCPUs (AMD EPYC).", "r²SCAN single point with band energies, 2 runs (68 atoms, 20 k-points): 17 s (bands at 15 k-points) and 28 s (bands at 54 k-points) on 16 vCPUs (AMD EPYC).", "r²SCAN+SOC single point with band energies (68 atoms, 20 k-points, with a search for the band edges over many further k-points): 43 s on 16 vCPUs (AMD EPYC).", "Together these used 43 vCPU-minutes.", "Of these, the runs added for a study of the band edges with spin–orbit coupling (methods run: r²SCAN, r²SCAN+SOC) used 32 vCPU-minutes.", "A calculation may also rest on runs that weren't added for it."]}}